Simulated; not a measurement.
{"formula": "MgCrP2O7", "space_group": "C2", "property": "effective masses", "method": {"name": "r²SCAN+U without spin–orbit coupling or phonons, as the bare bands' conductivity masses, averaged over each edge's carriers at 300 K", "program": "The DFT code and BoltzTraP2 26.3.1"}, "notes": ["A carrier's mass is the harmonic mean over directions.", "The distance to the next band is the least at one k-point, among the states within 0.1 eV of the edge.", "The moments are held in their order, which a real crystal may have lost at 300 K. Another order, even of nearly the same energy, can halve or double a heavy mass.", "Values are capped at 50 mₑ. A heavier mass is only rough, and the interpolation's noise can make it far too light.", "These masses can depend strongly on the U, and with the same U two codes differed by a quarter in one of our tests. Real carriers in such a crystal may hop as small polarons, which are left out.", "The remaining notes are on the crystal's structure and ground state.", "In our tests on oxides, the gap in r²SCAN with a U missed measured ones by 0.5 eV on average, and was about as often too wide as too narrow.", "r²SCAN+U can choose the wrong magnetic order, or give one to a crystal that really has none."], "caution": "Some of these results are doubtful; see the notes after them.", "values": {"electron_mass_mₑ": 3.7, "electron_masses_by_direction_mₑ": {"at 25° from [101]": 2.0, "along b": 3.1, "at 3° from [10−1]": "over 50"}, "electron_density_of_states_mass_mₑ": 5.9, "effective_density_of_conduction_states_at_300_K_per_cm3": 3.6e+20, "distance_to_the_next_conduction_band_of_its_spin_eV": 1.53, "hole_mass_mₑ": 14, "hole_masses_by_direction_mₑ": {"at 13° from [10−1]": 7.0, "along b": 17, "at 9° from [101]": "over 50"}, "hole_density_of_states_mass_mₑ": 11, "effective_density_of_valence_states_at_300_K_per_cm3": 9e+20, "distance_to_the_next_valence_band_of_its_spin_eV": 0.61}, "structure": {"cell": {"a": 6.637, "b": 8.337, "c": 4.529, "beta": 105.02}, "sites": [["Mg", "2a", 0, 0, 0], ["Cr", "2a", 0, 0.3773, 0], ["P", "4c", 0.208, 0.677, 0.4098], ["O", "2b", 0, 0.6277, 0.5], ["O", "4c", 0.1268, 0.1865, 0.284], ["O", "4c", 0.1859, 0.8339, 0.2429], ["O", "4c", 0.2372, 0.5343, 0.2115]], "relaxed_in": "r²SCAN+U (U = 1 eV on Cr)", "starting_structure": "a calculated one from the Materials Project"}, "ground_state": {"method": "r²SCAN+U", "program": "dft", "energy_above_hull_meV_per_atom": 25, "magnetic_order": "antiferromagnetic", "kind_of_order_is_decided_in_this_method": false}, "notes_on_the_results": {"notes": ["Electrons: 2.03 mₑ at 25° from [101], 3.15 along b and 530 at 3° from [10−1], with a harmonic mean of 3.70. Their density-of-states mass, with all bands and valleys, is 5.89 mₑ. At the edge's own wavevector, the next band of its spin lies 1.53 eV higher. Among the states within 0.1 eV of the edge, that vertical distance is no smaller.", "Holes: 6.97 mₑ at 13° from [10−1], 17.3 along b and 88 at 9° from [101], with a harmonic mean of 14.1. Their density-of-states mass, with all bands and valleys, is 10.8 mₑ. At the edge's own wavevector, the next band of its spin lies 0.71 eV lower. Among the states within 0.1 eV of the edge, that vertical distance falls to about 0.61 eV.", "The gap of these bands, 2.22 eV, is well under HSE06's, 4.14, but HSE06 can overstate the gaps of such compounds, so either may be the nearer.", "The magnetic cell is twice as large as the crystal's primitive cell. That folds the bands, so the next band can be the same one, brought from another wavevector.", "The remaining notes are on the crystal's structure and ground state.", "Another structure of this formula, one from the Materials Project in space group P-1, lies 14 meV per atom below the crystal.", "The magnetic order is undecided, since the lowest states are too close to rank with confidence."], "on_the_method": {"known_error": "We have no test on magnets or on bands as narrow as its electrons' and holes', whose masses depend strongly on the functional and the U, and whose real carriers often hop as small polarons."}}, "run_times": {"this_property": ["r²SCAN+U single point with band energies, 5 runs (22 atoms, 192 k-points, spin-polarised): from 28 s (bands at 72 k-points) to 82 s (bands at 320 k-points) on 16 vCPUs (AMD EPYC), summing to 4.9 min.", "BoltzTraP2, band interpolation and Boltzmann transport (22 atoms, 4 bands, 376 irreducible k-points): 4 s on 4 vCPUs (AMD EPYC).", "Together these used 79 vCPU-minutes."]}}